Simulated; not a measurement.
{"series": "Films of Li2AgIn (space group F-43m) with diffuse faces", "what_changes": "the face and the current's direction", "about": "These values are gathered from the members' own records, and the series may have further members that aren't given here. A pair of members is compared in the methods that have both. The methods disagree on it if two put it in opposite orders, each by more than any stated margin, and it's otherwise too close to tell if one is within that margin. Signs are counted likewise. A percentage is null where the mean size is within the margin. Agreement between methods doesn't show that they're right.", "quantities": [{"quantity": "the resistivity at 10 nm and 295 K, in µΩ cm", "methods_and_checks": ["Plane-wave PAW DFT, on perfect crystals, each at its functional's own 0 K lattice. Each film or square line is a flawless single crystal at 295 K, with the bulk's bands, and with walls that are assumed to scatter every electron diffusely. Grain boundaries, liners, surface states and confinement are left out, so the narrowest widths only show that model's limit. It's solved in the relaxation-time approximation, in which each state takes the transport time of the nearest patch of the Fermi surface in the bulk's full Boltzmann solution for scattering by phonons. A mean is over 192 evenly spread orientations, as for long grains in series. This model passed its lab check on elemental metals' films. With diffuse faces the main method differed from 16 measured rises in resistivity of thin single-crystal films, of 6 elemental metals and nearly all from one laboratory, by 39% on average (12 too low), where our limit for passing is 50%, and gave about half of the one magnet's. It differed from 12 less certain values by a factor of 1.5 on average. An earlier study of this model missed a stricter limit on more films. Lines are unchecked. No compound has a firm check. The indices count a conventional cell whose a, b and c are 6.54, 6.54 and 6.54 Å."], "members": [{"member": "(001), with the current along [110]", "r²SCAN": 13.0, "PBEsol": 12.5, "RPBE": 15.2, "r²SCAN with spin–orbit coupling": 13.1}, {"member": "(001), with the current at right angles to [110]", "r²SCAN": 13.0, "PBEsol": 12.5, "RPBE": 15.2, "r²SCAN with spin–orbit coupling": 13.1}, {"member": "(110), with the current along [1-10]", "r²SCAN": 11.7, "PBEsol": 11.2, "RPBE": 13.8, "r²SCAN with spin–orbit coupling": 11.9}, {"member": "(110), with the current at right angles to [1-10]", "r²SCAN": 12.2, "PBEsol": 11.8, "RPBE": 14.3, "r²SCAN with spin–orbit coupling": 12.3}, {"member": "(111), with the current along [10-1]", "r²SCAN": 12.8, "PBEsol": 12.3, "RPBE": 14.9, "r²SCAN with spin–orbit coupling": 13.0}, {"member": "(111), with the current at right angles to [10-1]", "r²SCAN": 12.8, "PBEsol": 12.3, "RPBE": 14.9, "r²SCAN with spin–orbit coupling": 13.0}], "agreement": {"margin": 0.1, "all methods": {"on_each_member's_sign": {"agree": 6, "disagree": 0}, "on_each_pair's_order": {"agree": 9, "disagree": 0, "too_close_to_tell": 6}}, "PBEsol against r²SCAN": {"on_each_member's_sign": {"agree": 6, "disagree": 0}, "on_each_pair's_order": {"agree": 13, "disagree": 0, "too_close_to_tell": 2}, "mean_difference": -0.483, "mean_absolute_difference_as_percent_of_the_mean_size": 3.8, "mean_absolute_difference_in_changes_between_members_as_percent_of_their_mean_size": 5.6}, "RPBE against r²SCAN": {"on_each_member's_sign": {"agree": 6, "disagree": 0}, "on_each_pair's_order": {"agree": 13, "disagree": 0, "too_close_to_tell": 2}, "mean_difference": 2.13, "mean_absolute_difference_as_percent_of_the_mean_size": 17.0, "mean_absolute_difference_in_changes_between_members_as_percent_of_their_mean_size": 9.0}, "r²SCAN with spin–orbit coupling against r²SCAN": {"on_each_member's_sign": {"agree": 6, "disagree": 0}, "on_each_pair's_order": {"agree": 9, "disagree": 0, "too_close_to_tell": 6}, "mean_difference": 0.15, "mean_absolute_difference_as_percent_of_the_mean_size": 1.2, "mean_absolute_difference_in_changes_between_members_as_percent_of_their_mean_size": 10.1}}}]}